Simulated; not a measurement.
{"formula": "Sr2Ni4ZnAs3", "space_group": "P-4m2", "property": "optical response and colour of a metal", "method": {"name": "r²SCAN", "program": "dft", "known_error": "In our tests on 21 metals, its reflectance near 633 nm missed the measured one by 4 percentage points in the median, but by 19 to 28 in copper, TiN and AuAl₂, and in an earlier test by 38 in VN."}, "notes": ["The spectrum is that of independent particles, without local fields or spin–orbit coupling. The free electrons' damping isn't calculated, but taken as 0.1 eV. The transitions between bands are smeared by 0.1 eV, and their lifetimes, which would smooth peaks and dips, are left out.", "A reflectance is a flat surface's at normal incidence, and the colour is that of its mirror reflection in daylight. They and ε are means over polarisations. The film is free-standing and has that mean ε, and the sunlight is AM1.5G. The sphere is far smaller than the wavelength, and a value for a range is a mean over photon energy.", "The lowest plasmon is taken as the first energy at which ε₁ rises through zero with an ε₂ under 2, or under 5 if that zero is sharp. The strongest peak of energy loss can lie far higher. Over 8 eV ε₁ often grazes zero, so the plasmon can be many eV wide, and another zero could have counted. Its energy hasn't been tested against measurement."], "structure": {"cell": {"a": 4.184, "c": 9.685}, "sites": [["Sr", "2g", 0, 0.5, 0.2472], ["Ni", "1a", 0, 0, 0], ["Ni", "1b", 0.5, 0.5, 0], ["Ni", "2g", 0, 0.5, 0.6221], ["Zn", "1c", 0.5, 0.5, 0.5], ["As", "1d", 0, 0, 0.5], ["As", "2g", 0, 0.5, 0.8727]], "relaxed_in": "r²SCAN", "starting_structure": "a calculated one from the Alexandria database"}, "values": {"unscreened_plasma_energy_of_free_electrons_eV": 3.78, "least_unscreened_plasma_energy_over_polarisations_eV": 2.88, "polarisation_of_plasmon_and_onset": "across c", "lowest_plasmon_eV": 15.28, "interband_onset_eV": null, "reflectance_percent": {"450 nm": 37, "550 nm": 49, "633 nm": 60, "650 nm": 60}, "permittivity_at_633_nm": {"ε1": -6.2, "ε2": 14}, "interband_ε2": {"0.5 eV": 39, "0.75 eV": 26, "1 eV": 23, "1.25 eV": 20, "1.5 eV": 16, "2 eV": 12, "3 eV": 5.4, "5 eV": 6.9}, "plasmonic_quality_−ε1/ε2_at_633_nm": 0.45, "colour_CIELAB": {"L*": 77, "a*": 2, "b*": 14, "C*": 14}, "sunlight_absorbed_by_an_opaque_piece_percent": 44, "daylight_through_a_10_nm_film_percent": 40, "width_of_hyperbolic_range_eV": 0.0, "absorption_of_a_small_sphere_in_water_um2_per_um3": {"400 to 700 nm": 29, "700 to 1350 nm": 7.0}, "mean_interband_ε2_from_800_to_2500_nm": 23}, "ground_state": {"method": "r²SCAN", "program": "dft", "energy_above_hull_meV_per_atom": 66, "magnetic_order": "none"}, "notes_on_the_results": {"notes": ["The free electrons' plasma energy is 3.78 eV (4.2 across c and 2.9 along c). The plasmon is given for light polarised across c, where the crystal conducts best. That polarisation's ε₁ first rises through zero at 1.35 eV, but with an ε₂ of 17 that is too damped to count as a plasmon. The lowest zero that is sharp, or has little loss, is the plasmon at 15.28 eV.", "Up to 8 eV, the mean ε₂ of the transitions between bands has local peaks of 8.6 at 4.5 eV and 8.2 at 7.0 eV. For light polarised across c, the ε₂ of the transitions between bands is already over 1 at 0.3 eV, the lowest energy that is looked at, so no onset is given. A clear window, in which it stays under 1 just above the plasmon, is looked for only where the plasmon lies under 5 eV.", "At 633 nm, depending on the polarisation, it reflects 58% across c and 63% along c, a contrast of 5 points.", "Between 0.5 and 5 eV, a small sphere of it in water absorbs with its most prominent peak at 2.68 eV, where its cross-section for each volume is 39 μm² per μm³ and ε is −0.79 + 3.9i for the polarisation that absorbs most. By 5 eV that cross-section has risen further, to 54. The sphere's plasmon needs ε₁ near −3.5 and a small ε₂.", "From 4.64 eV to 5.10 eV, ε₁ is negative for one polarisation and positive for another, and that is the widest of several such stretches. But to count as hyperbolic it has to be larger in size than ε₂ in both, and no such range is 0.05 eV wide. Within that stretch it comes nearest at 4.96 eV, where ε is 2.1 + 7.0i across c and −0.58 + 6.7i along c."]}, "run_times": {"this_property": ["r²SCAN single point with independent-particle optics (10 atoms, 384 k-points, 192-point k-mesh for the optics, 158 bands, k·p interpolation between the k-points): 2.1 min on 4 vCPUs (AMD EPYC)."]}}